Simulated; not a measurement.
{"formula": "Nb3Sn", "space_group": "Pm-3n", "property": "sound speeds, the Debye temperature, and rough estimates of the thermal conductivity", "method": {"name": "Christoffel's equation for sound, starting from the crystal as relaxed in LDA", "program": "dft", "run_in": "LDA", "by_quantity": ["Debye temperature, longitudinal speed of sound, transverse speed of sound: LDA, from the elastic constants"], "in_general": "The elastic constants, from strained cells in the ground state's own method, give the speeds and the Debye temperature. Cahill's model gives the conductivity of a glass, and Slack's formula a rough one for the crystal, with no scattering calculated and the anharmonicity guessed from Poisson's ratio. In our test on 51 measured crystals, with r²SCAN's elastic constants, Slack's was typically off by a factor of 2.6, either way. The ground state's own program gives the stresses. Our own scripts fit the elastic constants to them, and apply the published formulas."}, "structure": {"cell": {"a": 5.221}, "sites": [["Nb", "6c", 0.25, 0, 0.5], ["Sn", "2a", 0, 0, 0]], "relaxed_in": "LDA", "starting_structure": "a measured one from the Crystallography Open Database"}, "values": {"longitudinal_sound_speed_of_a_polycrystal_in_km/s": 5.08, "shear_sound_speed_of_a_polycrystal_in_km/s": 2.05, "Debye_mean_of_the_sound_speeds_in_km/s": 2.32, "highest_sound_speed_in_any_direction_in_km/s": 5.13, "lowest_sound_speed_in_any_direction_in_km/s": 1.99, "acoustic_impedance_of_a_polycrystal_in_MRayl": 47.1, "Debye_temperature_from_the_elastic_constants_in_K": 265, "least_lattice_thermal_conductivity_at_300_K_by_Cahill's_model_in_W/(m_K)": 0.68, "lattice_thermal_conductivity_at_300_K_by_Slack's_formula_in_W/(m_K)": null}, "notes_on_the_results": {"notes": ["Sound, from the elastic constants by the DFT code's LDA: in a polycrystal 5.08 km/s lengthwise and 2.05 in shear, from a bulk modulus of 187 GPa, a shear modulus of 39.0 GPa and a density of 9.27 g/cm³. Its acoustic impedance is 47.1 MRayl.", "The three waves' speeds in km/s are 5.13, 1.99 and 1.99 along a. Over all directions they range from 1.99 to 5.13.", "Debye temperature: 265 K, from a mean speed of 2.32 km/s, which is over the single crystal's directions and weights the slowest waves most.", "Cahill's model gives 0.68 W/(m K) at 300 K for the conductivity that its lattice would have as a glass, which is roughly the least that it could have.", "In LDA it is a metal, whose electrons carry and scatter heat, so Slack's estimate is left out."]}, "run_times": {"this_calculation": ["LDA relaxation in a fixed cell for the elastic constants, 2 runs (8 atoms, 13×13×13 k-mesh): 30 s (6 steps) and 33 s (7 steps) on 16 vCPUs (AMD EPYC)."]}}